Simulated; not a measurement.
{"formula": "Co6OF11", "space_group": "Cm", "property": "electric field gradients and quadrupole couplings", "method": {"name": "r²SCAN+U (U = 2.3 eV on Co)", "program": "dft", "known_error": "In our tests on 74 crystals, none a known magnet or with a U, 83 quadrupole couplings lay typically 10% from the measured ones, but small ones can be far off, and in four salts with nearly degenerate d orbitals Fe's Mössbauer splittings were mostly 1.6 to 3 times too large."}, "notes": ["The gradients are for atoms at rest. Vzz is the tensor's principal value of largest size. A coupling is the size of eQVzz/h, for the isotope's tabulated quadrupole moment Q (Stone, IAEA, INDC(NDS)-0833, 2021). A site's number counts its element's sites in the structure's order.", "The gradients are those of the magnetic state, whose order, uneven filling of the orbitals or slight distortion can give a site a gradient or an asymmetry that the structure's symmetry forbids. Where it makes a site's atoms differ, the largest is given. An NQR line leaves out the hyperfine field of that order, which would split it.", "The remaining notes are on the crystal's structure and ground state.", "In our tests on five chlorides and bromides, the gap in r²SCAN with a U was up to 1.5 eV too narrow. We have tested no fluoride, whose gap may be several eV too narrow.", "r²SCAN+U can choose the wrong magnetic order, or give one to a crystal that really has none."], "caution": "The crystal's structure or ground state is in some doubt; see the notes after the results.", "structure": {"cell": {"a": 9.091, "b": 6.661, "c": 7.258, "beta": 110.01}, "sites": [["Co", "2a", 0, 0, 0], ["Co", "2a", 0.0066, 0, 0.4736], ["Co", "2a", 0.3214, 0, 0.3314], ["Co", "2a", 0.3313, 0, 0.8268], ["Co", "2a", 0.663, 0, 0.1588], ["Co", "2a", 0.668, 0, 0.6543], ["O", "2a", 0.094, 0, 0.2949], ["F", "2a", 0.232, 0, 0.0309], ["F", "2a", 0.4346, 0, 0.626], ["F", "2a", 0.5563, 0, 0.3588], ["F", "2a", 0.7665, 0, 0.9533], ["F", "2a", 0.9046, 0, 0.686], ["F", "4b", 0.1614, 0.1957, 0.6578], ["F", "4b", 0.3308, 0.3064, 0.3331], ["F", "4b", 0.4991, 0.1964, 0.9894]], "relaxed_in": "r²SCAN+U (U = 2.3 eV on Co)", "starting_structure": "a calculated one from the Alexandria database"}, "values": {"sites": {"Co1": {"Vzz_1e21_V_per_m2": -10.2, "asymmetry": 0.19, "Vzz_axis": "at 44° to its shortest bond (to O)", "isotope": "59Co", "quadrupole_coupling_size_MHz": 103, "highest_NQR_line_MHz": 22.1}, "Co2": {"Vzz_1e21_V_per_m2": 6.78, "asymmetry": 0.21, "Vzz_axis": "towards a neighbouring O", "isotope": "59Co", "quadrupole_coupling_size_MHz": 68.9, "highest_NQR_line_MHz": 14.7}, "Co3": {"Vzz_1e21_V_per_m2": -10.3, "asymmetry": 0.36, "Vzz_axis": "at 43° to its shortest bond (to O)", "isotope": "59Co", "quadrupole_coupling_size_MHz": 105, "highest_NQR_line_MHz": 22.2}, "Co4": {"Vzz_1e21_V_per_m2": -9.81, "asymmetry": 0.15, "Vzz_axis": "at 88° to its shortest bond (to F)", "isotope": "59Co", "quadrupole_coupling_size_MHz": 99.6, "highest_NQR_line_MHz": 21.3}, "Co5": {"Vzz_1e21_V_per_m2": -9.87, "asymmetry": 0.02, "Vzz_axis": "at 89° to its shortest bond (to F)", "isotope": "59Co", "quadrupole_coupling_size_MHz": 100, "highest_NQR_line_MHz": 21.5}, "Co6": {"Vzz_1e21_V_per_m2": -9.77, "asymmetry": 0.14, "Vzz_axis": "at 89° to its shortest bond (to F)", "isotope": "59Co", "quadrupole_coupling_size_MHz": 99.2, "highest_NQR_line_MHz": 21.2}, "O": {"Vzz_1e21_V_per_m2": -3.4, "asymmetry": 0.36, "isotope": "17O", "quadrupole_coupling_size_MHz": 2.1, "highest_NQR_line_MHz": 0.616}, "F1": {"Vzz_1e21_V_per_m2": -6.79, "asymmetry": 0.69}, "F2": {"Vzz_1e21_V_per_m2": -7.22, "asymmetry": 0.41}, "F3": {"Vzz_1e21_V_per_m2": -7.04, "asymmetry": 0.41}, "F4": {"Vzz_1e21_V_per_m2": -7.18, "asymmetry": 0.52}, "F5": {"Vzz_1e21_V_per_m2": -7.75, "asymmetry": 0.67}, "F6": {"Vzz_1e21_V_per_m2": -7.59, "asymmetry": 0.52}, "F7": {"Vzz_1e21_V_per_m2": -7.51, "asymmetry": 0.47}, "F8": {"Vzz_1e21_V_per_m2": -7.24, "asymmetry": 0.55}}}, "ground_state": {"method": "r²SCAN+U", "program": "dft", "energy_above_hull_meV_per_atom": 25, "magnetic_order": "ferrimagnetic"}, "notes_on_the_results": {"notes": ["By Löwdin's projections, Co1's d orbitals hold 7.18 electrons, and dxy + dx²−y² − (dxz + dyz)/2 − dz² is −0.34, with z along the axis of Vzz; Co3's d orbitals hold 7.18 electrons, and dxy + dx²−y² − (dxz + dyz)/2 − dz² is −0.31, with z along the axis of Vzz; Co5's d orbitals hold 7.18 electrons, and dxy + dx²−y² − (dxz + dyz)/2 − dz² is −0.33, with z along the axis of Vzz. These counts move charge from anions to cations, so they compare only between sites with like neighbours, and to about 0.03 electron. A positive imbalance makes Vzz more positive, but uneven p orbitals, which aren't counted, often outweigh it.", "The remaining notes are on the crystal's structure and ground state.", "The electrons with a U may settle in several states, and this is the lowest that a search found in this cell."]}, "run_times": {"this_property": ["r²SCAN+U single point with electric field gradients (18 atoms, 192 k-points, spin-polarised): 82 s on 16 vCPUs (AMD EPYC).", "r²SCAN+U single point (18 atoms, 192 k-points, spin-polarised): 86 s on 16 vCPUs (AMD EPYC).", "Together these used 45 vCPU-minutes."]}}